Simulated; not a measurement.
{"material": "Co₂Si on 6H-SiC(0001)", "family": "contacts to silicon carbide", "design": {"semiconductor": "6H-SiC", "face": "(0001)", "contact": "Co2Si"}, "name": "Co₂Si on 6H-SiC(0001)", "semiconductor": "6H-SiC", "semiconductor_face": "(0001)", "contact": "Co2Si", "contact_structure": "Co₂Si type", "contact_space_group": "Pnma", "spin": "parallel moments", "terminating_element": null, "segregated_element": null, "method": "Periodic cells of alternating semiconductor and contact, each with two interfaces and its own orientation of the contact, which takes the strain. The learned potential PET-MAD chose each cell's endings and arrangement. Our DFT code then relaxed all but the semiconductor's middle in r²SCAN (PAW, 480 eV). A barrier joins r²SCAN's Fermi level to the bulk's HSE06 band edges through the electrostatic potential in that middle, with spin–orbit coupling in the valence edge. It is the named face's, and the interface energy is the mean of that face's and the opposite one's. The interface energy is against the bulk semiconductor and the strained contact, whose strain energy is the learned potential's, at the chemical potentials given, which are in the middle of any range that is left free, and against the pure element for any added atoms. That with no reservoir has each cell at the potentials that favour it least, of those that the two crystals allow. A relaxation has settled once its forces are under 0.12 eV/Å and the next step promises under 0.03 eV, or once they are under 0.35 eV/Å and two steps have gained under 0.03 eV.", "check_against_measurements": {"summary": "This method failed its comparison with measurements on such contacts. Against 8 published barriers of cleanly laid or reacted contacts on bare 6H-SiC, it was 0.39 eV off (root mean square), and 0.18 eV too high on average. Seven more, on oxygen-covered 3C-SiC, were 0.71 eV too low. Over all 15, the difference between two contacts was 0.51 eV off, which is worse than the 0.41 eV of predicting none, and had the right sign in only 12 of 23 pairs that differ by 0.2 eV or more. Most compounds, and interface energies, are unchecked. The calculated gaps are 0.11 to 0.14 eV under the measured ones in Hara's thesis (Kyoto University). So these values are this method's, and aren't known to be a real contact's.", "properties": {}}, "notes": ["with one cell, the barrier is that of the arrangement found, and another search could give a different one", "on this polar face the barrier is rough, as the potential's slope in the semiconductor's middle is followed in a straight line to the face", "every interface is clean and at 0 K; the search lets the outer 3 to 4 Å of each crystal mix, which for a reactive metal can take up most or all of the contact, as that may be only 11 Å thick", "the search is short and can miss the lowest arrangement, and the barriers have no image lowering or band bending", "the k-mesh is shifted to leave out the zone's centre, so states at a band's very edge aren't sampled; a negative barrier means that the Fermi level lies in the band, and its size is rough", "VASP supplied the band edges' small steps from the k-mesh to the true extrema, and the spin–orbit shift", "the learned potential has no spin; in r²SCAN the moments were set parallel and no other order was tried, though the real crystal may be antiferromagnetic or nonmagnetic", "the search could add or remove outer atoms, so the element that meets the contact needn't be the one that usually ends this face"], "caution": "Some of these results are doubtful; see the notes after them.", "electron_barrier_eV": 1.27, "hole_barrier_eV": 1.64, "hse06_band_gap_eV": 2.91, "interface_energy_J_per_m2": 2.09, "interface_energy_with_no_reservoir_J_per_m2": 2.43, "values_are": "means over the cells", "cells_without_a_result": 0, "barrier_standard_error_eV": 0.27, "barrier_standard_error_is": "from the 0.27 eV by which such a contact's cells usually scatter", "chemical_potentials_against_the_elements_eV": {"Si": -0.36, "C": -0.36, "Co": -0.32}, "cells": [{"contact_face": "(011)", "contact_strains_percent": [1.3, -4.9], "area_angstrom2": 73.8, "formula": "C81Co64Si122", "electron_barrier_eV": 1.27, "hole_barrier_eV": 1.64, "interface_energy_J_per_m2": 2.09, "rough_electron_barrier_at_the_opposite_face_eV": 1.43, "k_mesh": [4, 4, 1], "largest_force_eV_per_angstrom": 0.16, "relaxation_settled": false, "thickest_mixed_layer_angstrom": 1.0, "contact_atoms": 96, "contact_atoms_over_3.6_angstrom_from_the_semiconductors": 62, "structure_from_the_learned_potential": {"lattice_angstrom": [[9.23, 0.0, 0.0], [-4.615, 7.993, 0.0], [3.587, -1.733, 38.121]], "species": ["Co", "Co", "Co", "Co", "Co", "Co", "Co", "Co", "Si", "Si", "Si", "Si", "Si", "Co", "Si", "Si", "Si", "Co", "Co", "Co", "Co", "Co", "Co", "Si", "Co", "Co", "Co", "Co", "Si", "Si", "Si", "Si", "Si", "Si", "Si", "Si", "C", "C", "C", "C", "C", "C", "C", "C", "C", "Si", "Si", "Si", "Si", "Si", "Si", "Si", "Si", "Si", "C", "C", "C", "C", "C", "C", "C", "C", "C", "Si", "Si", "Si", "Si", "Si", "Si", "Si", "Si", "Si", "C", "C", "C", "C", "C", "C", "C", "C", "C", "Si", "Si", "Si", "Si", "Si", "Si", "Si", "Si", "Si", "C", "C", "C", "C", "C", "C", "C", "C", "C", "Si", "Si", "Si", "Si", "Si", "Si", "Si", "Si", "Si", "C", "C", "C", "C", "C", "C", "C", "C", "C", "Si", "Si", "Si", "Si", "Si", "Si", "Si", "Si", "Si", "C", "C", "C", "C", "C", "C", "C", "C", "C", "Si", "Si", "Si", "Si", "Si", "Si", "Si", "Si", "Si", "C", "C", "C", "C", "C", "C", "C", "C", "C", "Si", "Si", "Si", "Si", "Si", "Si", "Si", "Si", "Si", "C", "C", "C", "C", "C", "C", "C", "C", "C", "Si", "Si", "Si", "Si", "Si", "Si", "Si", "Si", "Si", "C", "C", "C", "C", "C", "C", "C", "C", "C", "Si", "Si", "Si", "Si", "Si", "Si", "Si", "Si", "Si", "Co", "Co", "Co", "Co", "Si", "Si", "Si", "Co", "Si", "Co", "Co", "Si", "Si", "Si", "Si", "Co", "Co", "Co", "Co", "Co", "Co", "Co", "Co", "Co", "Co", "Co", "Co", "Co", "Co", "Si", "Si", "Si", "Si", "Si", "Si", "Si", "Si", "Co", "Co", "Co", "Co", "Co", "Co", "Co", "Co", "Co", "Co", "Co", "Co", "Co", "Co", "Co", "Co", "Si", "Si", "Si", "Si", "Si", "Si", "Si", "Si", "Co", "Co", "Co", "Co", "Co", "Co", "Co", "Co"], "cartesian_positions_angstrom": [[-2.461, 7.555, -16.792], [2.317, 7.193, -16.639], [4.661, 3.204, -16.64], [-0.208, 3.549, -16.595], [6.115, 5.186, -15.889], [8.316, 1.141, -15.799], [0.006, 7.828, -15.788], [2.277, 3.72, -15.739], [3.292, 1.604, -15.726], [4.648, 7.017, -15.595], [0.885, 5.55, -15.551], [6.837, 3.097, -15.528], [-1.674, 6.625, -14.899], [1.369, 0.677, -14.768], [4.379, 4.357, -14.713], [0.257, 2.605, -14.628], [6.544, 0.272, -14.607], [2.849, 6.018, -14.389], [4.96, 2.173, -14.084], [-1.314, 4.649, -13.892], [0.388, 6.655, -13.595], [1.211, 4.273, -13.573], [7.502, 2.217, -13.542], [2.611, 2.518, -13.564], [5.744, 5.991, -13.541], [3.308, 0.373, -13.527], [8.757, 0.043, -13.496], [3.592, 4.254, -12.549], [6.028, 3.73, -12.472], [1.426, 0.393, -12.368], [-1.51, 6.33, -12.324], [-0.296, 3.45, -12.253], [5.069, 0.671, -12.262], [1.819, 5.822, -12.141], [4.236, 6.348, -12.051], [7.432, 0.73, -11.981], [3.112, 3.58, -10.502], [1.514, 0.856, -10.488], [6.148, 3.587, -10.47], [-1.524, 6.224, -10.416], [4.658, 0.88, -10.408], [-0.033, 3.514, -10.394], [1.564, 6.178, -10.312], [4.586, 6.271, -10.239], [7.662, 0.875, -10.196], [3.089, 1.801, -9.928], [4.591, 4.438, -9.803], [1.573, 4.375, -9.792], [-1.559, 4.441, -9.789], [0.019, 7.099, -9.77], [0.005, 1.746, -9.755], [-3.068, 7.109, -9.744], [6.127, 1.828, -9.731], [3.052, 7.092, -9.611], [3.074, 1.777, -7.955], [-1.542, 4.443, -7.894], [1.538, 4.417, -7.886], [4.614, 4.441, -7.884], [0.005, 7.106, -7.881], [0.012, 1.766, -7.869], [-3.066, 7.112, -7.864], [6.14, 1.8, -7.851], [3.062, 7.101, -7.773], [3.084, 0.016, -7.26], [4.594, 2.673, -7.253], [0.005, 5.322, -7.256], [1.552, 2.65, -7.254], [6.148, 5.325, -7.246], [-1.535, 2.669, -7.242], [3.074, 5.306, -7.223], [6.138, 0.015, -7.211], [-4.608, 7.991, -7.211], [0.003, 0.0, -5.329], [7.693, 2.666, -5.347], [6.152, 5.328, -5.348], [-1.536, 7.999, -5.356], [1.542, 2.659, -5.352], [0.001, 5.328, -5.355], [1.531, 8.0, -5.329], [4.605, 2.665, -5.351], [3.073, 5.32, -5.334], [3.074, 7.103, -4.718], [6.148, 1.783, -4.72], [4.614, 4.438, -4.72], [-3.071, 7.105, -4.721], [0.003, 1.778, -4.719], [-1.538, 4.442, -4.722], [-0.004, 7.106, -4.721], [3.077, 1.776, -4.719], [1.536, 4.435, -4.721], [3.077, 7.105, -2.831], [6.153, 1.776, -2.831], [4.615, 4.441, -2.831], [-3.077, 7.105, -2.831], [0.0, 1.776, -2.831], [-1.538, 4.441, -2.831], [0.0, 7.105, -2.831], [3.077, 1.776, -2.831], [1.538, 4.441, -2.831], [1.538, 6.217, -2.204], [4.615, 0.888, -2.204], [3.077, 3.553, -2.204], [4.615, 6.217, -2.204], [7.692, 0.888, -2.204], [6.153, 3.553, -2.204], [-1.538, 6.217, -2.204], [1.538, 0.888, -2.204], [0.0, 3.553, -2.204], [1.538, 6.217, -0.317], [4.615, 0.888, -0.317], [3.077, 3.553, -0.317], [4.615, 6.217, -0.317], [7.692, 0.888, -0.317], [6.153, 3.553, -0.317], [-1.538, 6.217, -0.317], [1.538, 0.888, -0.317], [0.0, 3.553, -0.317], [0.0, 0.0, 0.314], [7.692, 2.664, 0.314], [6.153, 5.329, 0.314], [-1.538, 7.993, 0.314], [1.538, 2.664, 0.314], [0.0, 5.329, 0.314], [1.538, 7.993, 0.314], [4.615, 2.664, 0.314], [3.077, 5.329, 0.314], [0.0, 0.0, 2.206], [7.692, 2.664, 2.206], [6.153, 5.329, 2.206], [-1.538, 7.993, 2.206], [1.538, 2.664, 2.206], [0.0, 5.329, 2.206], [1.538, 7.993, 2.206], [4.615, 2.664, 2.206], [3.077, 5.329, 2.206], [1.538, 6.217, 2.831], [4.615, 0.888, 2.831], [3.077, 3.553, 2.831], [4.615, 6.217, 2.831], [7.692, 0.888, 2.831], [6.153, 3.553, 2.831], [-1.538, 6.217, 2.831], [1.538, 0.888, 2.831], [0.0, 3.553, 2.831], [1.539, 6.218, 4.719], [4.612, 0.889, 4.713], [3.077, 3.557, 4.726], [4.619, 6.216, 4.717], [7.691, 0.883, 4.718], [6.153, 3.558, 4.723], [-1.538, 6.215, 4.719], [1.535, 0.886, 4.72], [0.003, 3.557, 4.729], [3.082, 7.095, 5.345], [6.151, 1.777, 5.332], [4.614, 4.449, 5.357], [-3.074, 7.101, 5.351], [-0.005, 1.776, 5.343], [-1.539, 4.444, 5.359], [-0.002, 7.106, 5.341], [3.073, 1.775, 5.34], [1.543, 4.451, 5.36], [6.145, 1.774, 7.206], [-0.0, 7.109, 7.225], [3.067, 1.775, 7.227], [-0.014, 1.776, 7.231], [3.092, 7.082, 7.234], [-3.071, 7.096, 7.241], [4.615, 4.453, 7.256], [-1.54, 4.444, 7.258], [1.548, 4.462, 7.268], [1.527, 2.672, 7.83], [1.557, 7.986, 7.828], [4.613, 2.67, 7.841], [4.62, 7.981, 7.857], [7.662, 2.659, 7.86], [-1.539, 7.988, 7.865], [-0.007, 5.35, 7.883], [6.153, 5.329, 7.912], [3.097, 5.33, 7.937], [1.594, 7.974, 9.67], [1.509, 2.697, 9.688], [4.602, 2.674, 9.704], [-4.598, 7.987, 9.728], [-1.534, 7.992, 9.771], [7.616, 2.636, 9.774], [-0.016, 5.381, 9.797], [-3.064, 5.324, 9.817], [3.129, 5.349, 9.938], [-0.047, 1.766, 10.26], [3.078, 1.78, 10.292], [1.501, 4.484, 10.356], [0.067, 7.206, 10.4], [6.06, 1.701, 10.411], [-1.517, 4.415, 10.438], [-3.074, 7.119, 10.488], [3.113, 7.184, 10.518], [4.695, 4.364, 10.554], [1.433, 2.67, 11.711], [2.861, 4.893, 12.183], [5.219, 0.88, 12.44], [-1.069, 3.52, 12.584], [3.499, 2.493, 12.631], [1.102, 6.639, 12.648], [-2.355, 5.378, 12.746], [-3.312, 7.397, 12.722], [-0.051, 1.283, 12.767], [3.136, 7.55, 12.808], [5.313, 3.734, 12.939], [-1.264, 7.858, 13.554], [1.03, 3.902, 13.559], [4.444, 5.835, 13.59], [6.777, 1.911, 13.597], [-0.397, 5.632, 13.898], [1.914, 1.631, 13.916], [2.129, 5.873, 14.566], [4.438, 1.868, 14.65], [-0.423, 2.254, 14.762], [3.082, 3.773, 14.706], [-2.702, 6.252, 14.827], [0.692, 7.714, 14.812], [-2.008, 3.992, 14.829], [-4.327, 7.972, 14.853], [0.579, 4.29, 15.805], [2.87, 0.318, 15.819], [6.627, 1.733, 15.847], [4.327, 5.736, 15.847], [2.863, 7.657, 15.824], [5.195, 3.669, 15.825], [-0.786, 6.089, 16.019], [1.49, 2.086, 16.015], [4.829, 0.706, 16.86], [2.535, 4.693, 16.821], [-3.523, 7.234, 16.892], [-1.224, 3.236, 16.88], [-2.672, 5.124, 17.023], [-0.375, 1.14, 17.013], [1.214, 6.518, 16.994], [3.5, 2.547, 16.967], [5.89, 2.824, 17.955], [3.601, 6.831, 17.939], [-1.198, 7.119, 17.971], [1.108, 3.123, 17.967], [-0.389, 4.926, 18.138], [1.932, 0.932, 18.15], [6.708, 0.616, 18.137], [4.404, 4.615, 18.132], [-1.076, 2.581, 19.078], [-3.364, 6.576, 19.081], [4.349, 1.206, 19.039], [2.064, 5.201, 19.026], [-0.161, 0.54, 19.201], [-2.514, 4.509, 19.233], [0.699, 6.979, 19.189], [3.024, 2.989, 19.169], [6.335, 1.627, 20.158], [4.045, 5.62, 20.14], [2.628, 0.096, 20.156], [0.303, 4.084, 20.108], [-1.152, 5.992, 20.313], [1.207, 2.015, 20.316], [2.696, 7.418, 20.249], [4.962, 3.406, 20.333], [-1.859, 3.644, 21.238], [-4.129, 7.663, 21.197], [0.274, 8.014, 21.164], [2.644, 4.006, 21.163]]}, "structure_relaxed_in_r2scan": {"lattice_angstrom": [[9.23, 0.0, 0.0], [-4.615, 7.993, 0.0], [3.598, -1.748, 38.216]], "species": ["Co", "Co", "Co", "Co", "Co", "Co", "Co", "Co", "Si", "Si", "Si", "Si", "Si", "Co", "Si", "Si", "Si", "Co", "Co", "Co", "Co", "Co", "Co", "Si", "Co", "Co", "Co", "Co", "Si", "Si", "Si", "Si", "Si", "Si", "Si", "Si", "C", "C", "C", "C", "C", "C", "C", "C", "C", "Si", "Si", "Si", "Si", "Si", "Si", "Si", "Si", "Si", "C", "C", "C", "C", "C", "C", "C", "C", "C", "Si", "Si", "Si", "Si", "Si", "Si", "Si", "Si", "Si", "C", "C", "C", "C", "C", "C", "C", "C", "C", "Si", "Si", "Si", "Si", "Si", "Si", "Si", "Si", "Si", "C", "C", "C", "C", "C", "C", "C", "C", "C", "Si", "Si", "Si", "Si", "Si", "Si", "Si", "Si", "Si", "C", "C", "C", "C", "C", "C", "C", "C", "C", "Si", "Si", "Si", "Si", "Si", "Si", "Si", "Si", "Si", "C", "C", "C", "C", "C", "C", "C", "C", "C", "Si", "Si", "Si", "Si", "Si", "Si", "Si", "Si", "Si", "C", "C", "C", "C", "C", "C", "C", "C", "C", "Si", "Si", "Si", "Si", "Si", "Si", "Si", "Si", "Si", "C", "C", "C", "C", "C", "C", "C", "C", "C", "Si", "Si", "Si", "Si", "Si", "Si", "Si", "Si", "Si", "C", "C", "C", "C", "C", "C", "C", "C", "C", "Si", "Si", "Si", "Si", "Si", "Si", "Si", "Si", "Si", "Co", "Co", "Co", "Co", "Si", "Si", "Si", "Co", "Si", "Co", "Co", "Si", "Si", "Si", "Si", "Co", "Co", "Co", "Co", "Co", "Co", "Co", "Co", "Co", "Co", "Co", "Co", "Co", "Co", "Si", "Si", "Si", "Si", "Si", "Si", "Si", "Si", "Co", "Co", "Co", "Co", "Co", "Co", "Co", "Co", "Co", "Co", "Co", "Co", "Co", "Co", "Co", "Co", "Si", "Si", "Si", "Si", "Si", "Si", "Si", "Si", "Co", "Co", "Co", "Co", "Co", "Co", "Co", "Co"], "cartesian_positions_angstrom": [[-2.437, 7.571, -16.842], [2.339, 7.208, -16.683], [4.682, 3.222, -16.666], [-0.184, 3.582, -16.618], [6.127, 5.219, -15.896], [8.321, 1.168, -15.822], [0.015, 7.848, -15.822], [2.305, 3.748, -15.76], [3.275, 1.604, -15.762], [4.646, 7.05, -15.641], [0.907, 5.579, -15.585], [6.814, 3.115, -15.529], [-1.615, 6.603, -14.942], [1.356, 0.687, -14.766], [4.39, 4.365, -14.72], [0.26, 2.601, -14.62], [6.538, 0.302, -14.644], [2.862, 6.046, -14.365], [4.92, 2.126, -14.098], [-1.384, 4.643, -13.839], [0.4, 6.677, -13.607], [1.215, 4.3, -13.605], [7.5, 2.208, -13.562], [2.605, 2.521, -13.591], [5.76, 6.122, -13.572], [3.258, 0.333, -13.506], [8.742, 0.054, -13.504], [3.604, 4.248, -12.561], [6.014, 3.684, -12.445], [1.408, 0.383, -12.342], [-1.493, 6.319, -12.298], [-0.296, 3.463, -12.267], [5.046, 0.657, -12.254], [1.834, 5.86, -12.148], [4.262, 6.342, -12.046], [7.405, 0.725, -11.984], [3.119, 3.57, -10.476], [1.508, 0.846, -10.478], [6.145, 3.577, -10.46], [-1.526, 6.216, -10.403], [4.653, 0.872, -10.406], [-0.033, 3.51, -10.406], [1.566, 6.167, -10.315], [4.589, 6.261, -10.237], [7.653, 0.862, -10.199], [3.089, 1.794, -9.912], [4.591, 4.43, -9.785], [1.576, 4.37, -9.791], [-1.558, 4.432, -9.786], [0.018, 7.091, -9.764], [-0.006, 1.742, -9.756], [-3.069, 7.103, -9.73], [6.125, 1.816, -9.721], [3.054, 7.083, -9.604], [3.074, 1.769, -7.944], [-1.541, 4.439, -7.89], [1.536, 4.412, -7.884], [4.618, 4.44, -7.87], [0.007, 7.101, -7.876], [0.01, 1.766, -7.87], [-3.065, 7.107, -7.855], [6.137, 1.796, -7.846], [3.062, 7.095, -7.771], [3.085, 0.01, -7.255], [4.594, 2.67, -7.247], [0.004, 5.318, -7.254], [1.551, 2.647, -7.253], [6.152, 5.321, -7.239], [-1.537, 2.666, -7.242], [3.071, 5.302, -7.222], [6.139, 0.01, -7.211], [-4.609, 7.991, -7.215], [0.003, -0.001, -5.332], [7.694, 2.663, -5.347], [6.154, 5.328, -5.343], [-1.535, 7.997, -5.354], [1.542, 2.656, -5.352], [0.001, 5.327, -5.354], [1.531, 7.998, -5.328], [4.605, 2.663, -5.347], [3.072, 5.32, -5.334], [3.074, 7.103, -4.718], [6.148, 1.78, -4.719], [4.612, 4.437, -4.718], [-3.072, 7.106, -4.72], [0.002, 1.776, -4.718], [-1.536, 4.439, -4.722], [-0.003, 7.104, -4.72], [3.076, 1.774, -4.718], [1.536, 4.432, -4.72], [3.077, 7.105, -2.831], [6.153, 1.776, -2.831], [4.615, 4.441, -2.831], [-3.077, 7.105, -2.831], [0.0, 1.776, -2.831], [-1.538, 4.441, -2.831], [0.0, 7.105, -2.831], [3.077, 1.776, -2.831], [1.538, 4.441, -2.831], [1.538, 6.217, -2.204], [4.615, 0.888, -2.204], [3.077, 3.553, -2.204], [4.615, 6.217, -2.204], [7.692, 0.888, -2.204], [6.153, 3.553, -2.204], [-1.538, 6.217, -2.204], [1.538, 0.888, -2.204], [0.0, 3.553, -2.204], [1.538, 6.217, -0.317], [4.615, 0.888, -0.317], [3.077, 3.553, -0.317], [4.615, 6.217, -0.317], [7.692, 0.888, -0.317], [6.153, 3.553, -0.317], [-1.538, 6.217, -0.317], [1.538, 0.888, -0.317], [0.0, 3.553, -0.317], [0.0, 0.0, 0.314], [7.692, 2.664, 0.314], [6.153, 5.329, 0.314], [-1.538, 7.993, 0.314], [1.538, 2.664, 0.314], [0.0, 5.329, 0.314], [1.538, 7.993, 0.314], [4.615, 2.664, 0.314], [3.077, 5.329, 0.314], [0.0, 0.0, 2.206], [7.692, 2.664, 2.206], [6.153, 5.329, 2.206], [-1.538, 7.993, 2.206], [1.538, 2.664, 2.206], [0.0, 5.329, 2.206], [1.538, 7.993, 2.206], [4.615, 2.664, 2.206], [3.077, 5.329, 2.206], [1.538, 6.217, 2.831], [4.615, 0.888, 2.831], [3.077, 3.553, 2.831], [4.615, 6.217, 2.831], [7.692, 0.888, 2.831], [6.153, 3.553, 2.831], [-1.538, 6.217, 2.831], [1.538, 0.888, 2.831], [0.0, 3.553, 2.831], [1.539, 6.219, 4.716], [4.612, 0.891, 4.714], [3.077, 3.558, 4.721], [4.619, 6.218, 4.711], [7.691, 0.887, 4.718], [6.153, 3.557, 4.721], [-1.539, 6.218, 4.719], [1.534, 0.89, 4.719], [0.002, 3.558, 4.727], [3.083, 7.096, 5.338], [6.151, 1.779, 5.335], [4.614, 4.451, 5.347], [-3.077, 7.105, 5.345], [-0.007, 1.779, 5.346], [-1.539, 4.444, 5.354], [-0.002, 7.108, 5.337], [3.072, 1.779, 5.337], [1.544, 4.451, 5.352], [6.146, 1.779, 7.211], [0.0, 7.115, 7.218], [3.067, 1.782, 7.222], [-0.016, 1.781, 7.238], [3.089, 7.089, 7.221], [-3.073, 7.105, 7.232], [4.616, 4.455, 7.237], [-1.54, 4.446, 7.256], [1.549, 4.46, 7.256], [1.527, 2.675, 7.831], [1.559, 7.991, 7.825], [4.612, 2.679, 7.836], [4.615, 7.984, 7.854], [7.661, 2.664, 7.867], [-1.539, 7.994, 7.862], [-0.002, 5.353, 7.866], [6.148, 5.338, 7.893], [3.1, 5.335, 7.917], [1.595, 7.98, 9.672], [1.512, 2.694, 9.696], [4.604, 2.68, 9.698], [-4.603, 7.99, 9.732], [-1.535, 7.996, 9.767], [7.627, 2.652, 9.805], [-0.006, 5.39, 9.772], [-3.07, 5.341, 9.794], [3.132, 5.357, 9.888], [-0.038, 1.762, 10.262], [3.087, 1.78, 10.293], [1.511, 4.495, 10.348], [0.064, 7.208, 10.381], [6.054, 1.711, 10.429], [-1.515, 4.461, 10.398], [-3.074, 7.125, 10.489], [3.104, 7.181, 10.516], [4.686, 4.378, 10.521], [1.426, 2.667, 11.711], [2.815, 4.924, 12.203], [5.215, 0.875, 12.401], [-1.134, 3.501, 12.497], [3.503, 2.472, 12.608], [1.075, 6.614, 12.621], [-2.354, 5.386, 12.728], [-3.312, 7.393, 12.721], [-0.042, 1.262, 12.766], [3.085, 7.585, 12.847], [5.286, 3.777, 12.934], [-1.264, 7.85, 13.534], [0.99, 3.916, 13.513], [4.41, 5.862, 13.613], [6.718, 1.893, 13.624], [-0.432, 5.621, 13.887], [1.905, 1.632, 13.902], [2.11, 5.833, 14.602], [4.44, 1.854, 14.641], [-0.438, 2.229, 14.755], [3.152, 3.795, 14.634], [-2.71, 6.221, 14.839], [0.782, 7.744, 14.742], [-1.998, 3.964, 14.814], [-4.299, 7.974, 14.861], [0.583, 4.27, 15.766], [2.883, 0.293, 15.783], [6.631, 1.745, 15.893], [4.328, 5.753, 15.885], [2.886, 7.676, 15.867], [5.204, 3.685, 15.866], [-0.784, 6.073, 16.018], [1.483, 2.056, 16.017], [4.828, 0.691, 16.877], [2.531, 4.679, 16.846], [-3.501, 7.226, 16.921], [-1.21, 3.228, 16.912], [-2.665, 5.104, 17.066], [-0.37, 1.133, 17.061], [1.208, 6.518, 17.002], [3.499, 2.53, 16.984], [5.872, 2.8, 18.011], [3.586, 6.81, 17.99], [-1.216, 7.096, 17.994], [1.091, 3.101, 17.992], [-0.352, 4.935, 18.16], [1.963, 0.941, 18.17], [6.722, 0.619, 18.168], [4.427, 4.619, 18.16], [-1.063, 2.577, 19.128], [-3.35, 6.578, 19.112], [4.363, 1.195, 19.088], [2.086, 5.199, 19.054], [-0.152, 0.53, 19.247], [-2.515, 4.5, 19.282], [0.699, 6.969, 19.223], [3.026, 2.976, 19.198], [6.335, 1.619, 20.212], [4.053, 5.623, 20.188], [2.626, 0.086, 20.207], [0.324, 4.073, 20.156], [-1.144, 5.98, 20.363], [1.204, 1.998, 20.378], [2.69, 7.414, 20.301], [4.955, 3.392, 20.386], [-1.865, 3.622, 21.313], [-4.134, 7.658, 21.264], [0.263, 7.996, 21.243], [2.646, 3.996, 21.206]]}}], "notes_on_the_results": {"notes": ["the relaxation of cell 1 stopped before it had settled, so those values aren't a fully relaxed interface's", "the search could add or remove atoms at the chemical potentials given, as if from a reservoir, and the interface energy includes what that gained; had the two crystals been their only source, with pure elements left over, the same cells would give 2.43 J/m², or less if those elements reacted in turn"]}, "run_times": ["structure search with the learned potential PET-MAD (267 atoms): 1,653 s on 16 vCPUs (AMD EPYC).", "r²SCAN relaxation in our DFT code (267 atoms): 7,623 s on 16 vCPUs (Intel Xeon).", "r²SCAN single point in our DFT code (267 atoms): 5,675 s on 60 vCPUs (Intel Xeon)."]}